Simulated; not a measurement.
{"formula": "Tb2Ni2Al", "space_group": "Immm", "property": "plasma frequency and Fermi velocity", "method": {"name": "r²SCAN", "program": "Our DFT code and BoltzTraP2 26.3.1", "known_error": "In our tests on 28 metals, its plasma frequencies missed the measured ones by 13% in the median and were mostly too high, most of all in the magnets Fe and FeSn, at 1.7 and 2.6 times the measured."}, "notes": ["BoltzTraP2 interpolated the bands from 356 irreducible k-points. The sums over the Fermi surface are at 300 K, without spin–orbit coupling. The plasma frequency is Drude's, unscreened. All electrons are taken to have one mean free path λ, which isn't calculated. Correlations that make electrons heavier are left out.", "The remaining notes are on the crystal's structure and ground state.", "Tb is calculated as trivalent, with its 4f electrons held in the core, so their moment and levels are left out. Its PAW file is pslibrary's, regenerated with an added f projector that was set by agreement with VASP."], "caution": "The crystal's structure or ground state is in some doubt; see the notes after the results.", "values": {"plasma_frequency_eV": 3.84, "rms_fermi_velocity_1e5_m_per_s": 4.33, "resistivity_times_mean_free_path_1e-16_ohm_m2": 15.2, "lowest_plasma_frequency_eV": 2.79, "highest_plasma_frequency_eV": 4.72, "resistivity_times_mean_free_path_along_best_axis_1e-16_ohm_m2": 11.6, "resistivity_times_mean_free_path_along_worst_axis_1e-16_ohm_m2": 23.9}, "structure": {"cell": {"a": 4.171, "b": 5.369, "c": 8.31}, "sites": [["Tb", "4i", 0, 0, 0.298], ["Ni", "4g", 0, 0.2651, 0], ["Al", "2b", 0, 0.5, 0.5]], "relaxed_in": "r²SCAN", "starting_structure": "a calculated one from the Materials Project"}, "ground_state": {"method": "r²SCAN", "program": "our DFT code", "energy_above_hull_meV_per_atom": 0, "magnetic_order_without_4f_moments": "none"}, "notes_on_the_results": {"notes": ["The plasma frequency is 4.72 eV along a, 3.77 along c and 2.79 along b, with a root mean square of 3.84.", "The resistivity times λ is 11.6 × 10⁻¹⁶ Ω m² along a, 14.5 along c and 23.9 along b, with a harmonic mean of 15.2.", "The remaining notes are on the crystal's structure and ground state.", "Learned potentials relaxed some other structures of this formula and put them higher, and DFT didn't calculate them, so one may still be lower."]}, "run_times": {"this_property": ["Our DFT code, r²SCAN single point with band energies, 3 runs (5 atoms, 576 k-points): from 10 s (bands at 132 k-points) to 19 s (bands at 320 k-points) on 4 vCPUs (AMD EPYC), summing to 40 s.", "BoltzTraP2, band interpolation and Boltzmann transport, 2 runs (5 atoms, 4 bands): 4 s (356 irreducible k-points) and 5 s (132 irreducible k-points) on 4 vCPUs (Intel Xeon).", "Together these used 3.3 vCPU-minutes."]}}